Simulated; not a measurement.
{"formula": "CsBeF3", "space_group": "Pnma", "property": "relaxed structure and formation energy", "method": {"name": "r²SCAN", "program": "dft", "known_error": "On oxides and halides in our tests, it missed measured formation enthalpies by 0.07 eV per atom and volumes by 1% on average. Its competing phases and elements may have used any of our builds. Put on one zero, their energies agreed within 0.13 meV per atom in nine of ten, but about one magnetic run in fifty ended in another state."}, "notes": ["The hull is built from a list of measured and predicted phases of these elements, in the same method. Most of those were relaxed by a learned potential and then loosely by DFT, which in a few left the potential's cell as it was.", "A label such as F1 counts that element's sites, in the structure's order.", "The formation energy is relative to bcc Cs, hcp Be and F₂ molecules.", "Our list of phases has no other structure of this formula, so none was compared.", "The gap of a halide in r²SCAN is typically 25 to 35% too narrow, by our tests."], "values": {"formation_energy_eV_per_atom": -3.383, "energy_above_hull_meV_per_atom": 0, "cohesive_energy_eV_per_atom": 4.81, "band_gap_eV": 7.66, "gap_is_direct": false, "least_direct_gap_eV": 7.7, "density_g_per_cm3": 3.62, "volume_Å3_per_atom": 18.26, "magnetic_order": "none", "dimensions_of_bonding": 3, "is_polar": false, "nearest_neighbours_Å": {"Be–F": 1.51, "Cs–F": 2.97}, "neighbours": {"Cs": "10 F (8 at 2.97 to 3.37 and 2 at 3.89 Å) and 3 Be (1 at 3.59 and 2 at 3.83 Å) [2 more F at 4.19 Å]", "Be": "4 F (2 at 1.51, 1 at 1.59 and 1 at 1.61 Å) [BeF₄ tetrahedron, angles 107 to 115°]", "F1": "2 Be at 1.59 and 1.61 Å (138° apart) and 2 Cs at 3.37 Å", "F2": "1 Be at 1.51 Å and 4 Cs (3 at 2.97 to 3.07 and 1 at 3.89 Å)"}, "shortest_distances_of_other_pairs_Å": {"Be–Be": 2.99}, "lowest_mixture_of_other_formulas": [{"formula": "CsBe2F5", "space_group": "P4_132", "share_of_atoms": 0.533, "formation_energy_eV_per_atom": -3.444, "structure_is_from": "the Materials Project"}, {"formula": "Cs2BeF4", "space_group": "Pnma", "share_of_atoms": 0.467, "formation_energy_eV_per_atom": -3.312, "structure_is_from": "the Materials Project"}], "energy_above_that_mixture_meV_per_atom": -1}, "measured": ["Measured at an unlisted temperature: a = 4.828 Å, b = 6.004 Å and c = 12.794 Å (Steinfink and Brunton, Acta Crystallographica B 24, 807, 1968; COD 2106809). The relaxed volume is 1.5% smaller. In the measured cell, the relaxed fractional coordinates put every atom within 0.14 Å of its measured place.", "Measured: volume 18.54 Å³/atom (diffraction)."], "structure": {"cell": {"a": 4.823, "b": 6.047, "c": 12.523}, "sites": [["Cs", "4c", 0.2337, 0.25, 0.105], ["Be", "4c", 0.319, 0.25, 0.8203], ["F", "4c", 0.1409, 0.25, 0.7135], ["F", "8d", 0.2368, 0.5392, 0.382]], "relaxed_in": "r²SCAN", "before_relaxation": {"source": "a calculated one from the Materials Cloud three-dimensional crystals database, as copied in the data set Massive Atomic Diversity", "space_group": "P2_12_12_1", "cell": {"a": 4.776, "b": 5.985, "c": 12.921}, "sites": [["Cs", "4a", 0.2364, 0.1945, 0.357], ["Be", "4a", 0.1873, 0.7859, 0.5683], ["F", "4a", 0.1352, 0.2711, 0.9669], ["F", "4a", 0.2387, 0.6087, 0.6509], ["F", "4a", 0.2439, 0.0258, 0.6019]]}}, "notes_on_the_results": {"notes": ["DFT reaches this structure both by itself and after a learned potential has taken the relaxation's first steps. No distortion of lower symmetry was looked for, except any that an order of spins or orbitals brings, so the crystal may be unstable against one.", "The crystal's relaxation began in space group P2_12_12_1 with 20 atoms in the primitive cell, and ended within 0.03 Å of the higher symmetry of space group Pnma.", "Through its 4 F, Be shares corners with 2 Be (Be–F–Be 138°). That count leaves out Cs.", "No moments survive from a start with parallel spins.", "The band gap is indirect, from a point near k = (0.02, 0.46, 0.06) to Γ. The least direct gap lies at Γ. Here k is in the reciprocal axes of the conventional cell."]}, "run_times": {"relaxation_and_ground_state": ["r²SCAN single point, 2 runs (20 atoms, 24 k-points, spin-polarised): 27 to 28 s each on 4 vCPUs (AMD EPYC).", "r²SCAN relaxation, 3 runs (20 atoms): from 26 s (24 k-points, 6 steps) to 50 s (24 k-points, 9 steps) on 4 vCPUs (AMD EPYC), summing to 1.8 min.", "r²SCAN relaxation (20 atoms, 96 k-points, 2 steps): 16 s on 16 vCPUs (AMD EPYC).", "r²SCAN single point with band energies (20 atoms, 24 k-points, bands at 71 k-points): 11 s on 16 vCPUs (AMD EPYC).", "r²SCAN single point with band energies, 2 runs (20 atoms, 24 k-points): 12 s (bands at 6 k-points) and 13 s (bands at 20 k-points) on 4 vCPUs (AMD EPYC).", "Together these used 20 vCPU-minutes."]}}